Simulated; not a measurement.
{"formula": "Rb3SrMg2F9", "space_group": "P-3m1", "property": "electric field gradients and quadrupole couplings", "method": {"name": "r²SCAN", "program": "dft", "known_error": "In our tests on 74 crystals, 83 quadrupole couplings of various elements lay typically 10% from the measured ones, and within 25% four times in five, though small ones can be far off."}, "notes": ["The gradients are for atoms at rest. Vzz is the tensor's principal value of largest size. A coupling is the size of eQVzz/h, for the isotope's tabulated quadrupole moment Q (Stone, IAEA, INDC(NDS)-0833, 2021). A site's number counts its element's sites in the structure's order.", "The remaining notes are on the crystal's structure and ground state.", "The gap of a halide in r²SCAN is typically 25 to 35% too narrow, by our tests."], "values": {"sites": {"Rb1": {"Vzz_1e21_V_per_m2": 1.57, "asymmetry": 0.0, "isotope": "87Rb", "quadrupole_coupling_size_MHz": 5.08, "highest_NQR_line_MHz": 2.54}, "Rb2": {"Vzz_1e21_V_per_m2": 0.185, "asymmetry": 0.0, "isotope": "87Rb", "quadrupole_coupling_size_MHz": 0.599, "highest_NQR_line_MHz": 0.299}, "Sr": {"Vzz_1e21_V_per_m2": -3.96, "asymmetry": 0.0, "isotope": "87Sr", "quadrupole_coupling_size_MHz": 29.2, "highest_NQR_line_MHz": 4.86}, "Mg": {"Vzz_1e21_V_per_m2": 0.135, "asymmetry": 0.0, "Vzz_axis": "along c", "isotope": "25Mg", "quadrupole_coupling_size_MHz": 0.651, "highest_NQR_line_MHz": 0.195}, "F1": {"Vzz_1e21_V_per_m2": 5.17, "asymmetry": 0.03}, "F2": {"Vzz_1e21_V_per_m2": 2.1, "asymmetry": 0.13}}}, "structure": {"cell": {"a": 5.988, "c": 7.463}, "sites": [["Rb", "1a", 0, 0, 0], ["Rb", "2d", "1/3", "2/3", 0.3224], ["Sr", "1b", 0, 0, 0.5], ["Mg", "2d", "1/3", "2/3", 0.8506], ["F", "3e", 0.5, 0, 0], ["F", "6i", 0.1799, 0.8201, 0.6928]], "relaxed_in": "r²SCAN", "starting_structure": "a calculated one from the Alexandria database"}, "ground_state": {"method": "r²SCAN", "program": "dft", "energy_above_hull_meV_per_atom": 28, "magnetic_order": "none"}, "run_times": {"this_property": ["r²SCAN single point with electric field gradients (15 atoms, 240 k-points): 11 s on 4 vCPUs (AMD EPYC)."]}}